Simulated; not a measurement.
{"formula": "KBiCuCl5", "space_group": "C2/c", "property": "orbital make-up of the electronic states", "method": {"name": "r²SCAN+rVV10, with Löwdin's projections of the states", "program": "our DFT code", "known_error": "In our tests on 61 crystals, our DFT code and VASP agreed within 0.05 eV on a centre and 1 point on a share nine times in ten, but another choice of orbitals often changes a share by 10 to 60% of itself, and typically moves a centre by 0.1 eV, or by 0.3 for an early metal's d and 0.7 for a metal's p."}, "notes": ["Our DFT code projects the states on free atoms' orbitals, made orthogonal by Löwdin's method, and our own script averages over energy, so counts and shares are approximate.", "A shell's centre is the mean energy of the middle 80% of its filled states, over all its element's atoms, and its marks are the means around their 10% and 90% points. Its count includes its share of the bonds, so a formally empty shell has one too.", "Energies are from the valence-band top, and states are counted down to −12 eV, or −17 for K 3p, Bi 6s, Bi 6p and Cl 3p. A shell may have gaps between its marks, so its centre is a mean and needn't be a level. Weight in a distant band can pull a mark far out, and the centre too.", "The shares of the highest filled and the lowest empty state are means over any states that are degenerate with them. Those within 0.3 eV can differ, since a flatter band nearby can outweigh that state.", "The rest of the states lies in shells that aren't named, such as most elements' outer s, or in no orbital, as between the atoms. Most metals' empty p shells aren't projected on, so their neighbours' counts and shares take in part of that weight.", "These states are calculated without spin–orbit coupling, which would split Bi 6p.", "The remaining notes are on the crystal's structure and ground state.", "r²SCAN binds monovalent Cu in halides too weakly against divalent Cu and the metal, by 0.3 to 0.5 eV for each Cu atom in our tests against measurement. So it makes the real CuCl, CuBr and CuI unstable, and halides with less Cu too stable.", "r²SCAN+rVV10 puts Cu's and Ag's filled d levels too high, so such a compound's gap is typically 1 to 2 eV too narrow, and can close.", "With spin–orbit coupling a gap in r²SCAN+rVV10 is usually too narrow, so it needn't be nearer the real one than the gap without."], "structure": {"cell": {"a": 8.518, "b": 11.714, "c": 9.673, "beta": 111.4}, "sites": [["K", "4e", 0, 0.3671, 0.25], ["Bi", "4a", 0, 0, 0], ["Cu", "4e", 0, 0.6865, 0.25], ["Cl", "4e", 0, 0.1029, 0.25], ["Cl", "8f", 0.1276, 0.204, 0.6253], ["Cl", "8f", 0.1779, 0.4242, 0.9425]], "relaxed_in": "r²SCAN+rVV10", "starting_structure": "a calculated one from the Alexandria database"}, "values": {"filled_shells": {"K 3p": {"electrons_per_atom": 6.0, "centre_eV": -13.5, "lower_mark_eV": -13.5, "upper_mark_eV": -13.5}, "Bi 6s": {"electrons_per_atom": 2.0, "centre_eV": -10.71, "lower_mark_eV": -14.6, "upper_mark_eV": -3.3}, "Bi 6p": {"electrons_per_atom": 1.8, "centre_eV": null, "lower_mark_eV": null, "upper_mark_eV": -3.0}, "Cu 3d": {"electrons_per_atom": 9.8, "centre_eV": -0.54, "lower_mark_eV": -2.8, "upper_mark_eV": -0.1}, "Cl 3p": {"electrons_per_atom": 5.5, "centre_eV": -3.79, "lower_mark_eV": -5.4, "upper_mark_eV": -2.5}}, "shares_within_0.3_eV_of_the_valence_band_top_percent": {"Cu 3d": 81, "Cl 3p": 16, "Bi 6p": 1, "the rest": 2}, "shares_within_0.3_eV_of_the_conduction_band_bottom_percent": {"Bi 6p": 67, "Cl 3p": 17, "Cu 3d": 1, "the rest": 15}, "shares_of_the_highest_filled_state_percent": {"Cu 3d": 77, "Cl 3p": 21, "Bi 6s": 1, "the rest": 2}, "shares_of_the_lowest_empty_state_percent": {"Bi 6p": 67, "Cl 3p": 13, "the rest": 20}}, "ground_state": {"method": "r²SCAN+rVV10", "program": "our DFT code", "energy_above_hull_meV_per_atom": 43, "magnetic_order": "none"}, "notes_on_the_results": {"notes": ["Part of Bi 6p lies far down, among the s bands, which pull its lower mark down to −16.1 eV, and can pull its centre too, which comes out at −6.49 eV, so neither is given as a value.", "The highest energy at which K 3p holds most of the states is −13.46 eV, and the next band begins 1.80 eV above that."]}, "run_times": {"this_property": ["Our DFT code, r²SCAN+rVV10 single point with density of states (16 atoms, 48 k-points, 486-point k-mesh for the density of states): 55 s on 16 vCPUs (Intel Xeon)."]}}